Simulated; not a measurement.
{"formula": "Sc3TaAl8", "space_group": "R3m", "property": "Bader charges", "method": {"name": "r²SCAN, with Bader's analysis of the density", "program": "our DFT code", "known_error": "In our tests on over 100 crystals, our DFT code's and VASP's mean charges of an element differed by 0.01 e in the median, and by about 0.3 e at most, in perchlorates, where our DFT code's match a calculation with all the electrons."}, "notes": ["Sites are numbered by element in the order of the structure's list, and are given only where an element's atoms differ by 0.05 e or more.", "A Bader charge is not an oxidation state: in a salt it's usually smaller, and in an alloy it also counts how the atoms share the space.", "Our own script averages the atoms' charges, and gives any maximum of the density on a bond between two like atoms of a non-metal or metalloid to those atoms.", "Electrons between the atoms, as in an electride, count as an atom's unless the density has a maximum there.", "The values leave out spin–orbit coupling."], "values": {"mean_charges_e": {"Sc": 1.37, "Ta": -0.05, "Al": -0.51}, "charges_of_unlike_sites_e": {"Sc1": 1.41, "Sc2": 1.34, "Sc3": 1.37, "Al1": -0.4, "Al2": -0.63, "Al3": -0.45, "Al4": -0.56}, "mean_basin_volumes_Å3": {"Sc": 12.3, "Ta": 22.6, "Al": 18.4}}, "structure": {"cell": {"a": 5.264, "c": 25.837}, "sites": [["Sc", "3a", 0, 0, 0], ["Sc", "3a", 0, 0, 0.126], ["Sc", "3a", 0, 0, 0.5028], ["Ta", "3a", 0, 0, 0.626], ["Al", "3a", 0, 0, 0.3135], ["Al", "3a", 0, 0, 0.8136], ["Al", "9b", 0.1664, 0.8336, 0.8986], ["Al", "9b", 0.1673, 0.8327, 0.3951]], "relaxed_in": "r²SCAN", "starting_structure": "a calculated one from the Alexandria database"}, "ground_state": {"method": "r²SCAN", "program": "our DFT code", "energy_above_hull_meV_per_atom": 31, "magnetic_order": "none"}, "run_times": {"this_property": ["Our DFT code, r²SCAN single point with Bader charges (12 atoms, 500 k-points): 42 s on 4 vCPUs (AMD EPYC)."]}}